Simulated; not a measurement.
{"formula": "YSc2MgPd4", "space_group": "R-3m", "property": "electric field gradients and quadrupole couplings", "method": {"name": "r²SCAN", "program": "our DFT code", "known_error": "In our tests on 74 crystals, 83 quadrupole couplings of various elements lay typically 10% from the measured ones, and within 25% four times in five, though small ones can be far off."}, "notes": ["The gradients are for atoms at rest. Vzz is the tensor's principal value of largest size. A coupling is the size of eQVzz/h, for the isotope's tabulated quadrupole moment Q (Stone, IAEA, INDC(NDS)-0833, 2021). A site's number counts its element's sites in the structure's order."], "caution": "Some of these results are doubtful; see the notes after them.", "structure": {"cell": {"a": 4.682, "c": 23.155}, "sites": [["Y", "3a", 0, 0, 0], ["Sc", "6c", 0, 0, 0.2436], ["Mg", "3b", 0, 0, 0.5], ["Pd", "6c", 0, 0, 0.1249], ["Pd", "6c", 0, 0, 0.3803]], "relaxed_in": "r²SCAN", "starting_structure": "a calculated one from the Alexandria database"}, "values": {"sites": {"Y": {"Vzz_1e21_V_per_m2": 0.46, "asymmetry": 0.0}, "Sc": {"Vzz_1e21_V_per_m2": 1.27, "asymmetry": 0.0, "Vzz_axis": "along c (towards a neighbouring Pd)", "isotope": "45Sc", "quadrupole_coupling_size_MHz": 6.75, "highest_NQR_line_MHz": 1.45}, "Mg": {"Vzz_1e21_V_per_m2": -0.38, "asymmetry": 0.0, "isotope": "25Mg", "quadrupole_coupling_size_MHz": 1.85, "highest_NQR_line_MHz": 0.555}, "Pd1": {"Vzz_1e21_V_per_m2": 6.15, "asymmetry": 0.0, "isotope": "105Pd", "quadrupole_coupling_size_MHz": 98.1, "highest_NQR_line_MHz": 29.4}, "Pd2": {"Vzz_1e21_V_per_m2": -4.09, "asymmetry": 0.0, "isotope": "105Pd", "quadrupole_coupling_size_MHz": 65.2, "highest_NQR_line_MHz": 19.6}}}, "ground_state": {"method": "r²SCAN", "program": "our DFT code", "energy_above_hull_meV_per_atom": 37, "magnetic_order": "none"}, "notes_on_the_results": {"notes": ["The gradient at Pd1 and Pd2 is what is left of large parts that cancel. In our repeats of gradients over 0.3 × 10²¹ V/m² that passed our other checks, our DFT code's and VASP's sizes differed by over a quarter at 3 of 36 sites of Pd and 12 of 55 of Pt.", "At Y, Mg, Pd1 and Pd2, a coarser mesh of k-points may change the gradient by up to a quarter, or by 0.04 × 10²¹ V/m² where it is small."]}, "run_times": {"this_property": ["Our DFT code, r²SCAN single point with electric field gradients, 2 runs (8 atoms): 8 s (2,916 k-points) and 18 s (1,372 k-points) on 16 vCPUs."]}}